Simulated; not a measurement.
{"formula": "Ba3InAlSn2", "space_group": "Imm2", "property": "optical response and colour of a metal", "method": {"name": "r²SCAN", "program": "dft", "known_error": "In our tests on 21 metals, its reflectance near 633 nm missed the measured one by 4 percentage points in the median, but by 19 to 28 in copper, TiN and AuAl₂, and in an earlier test by 38 in VN."}, "notes": ["The spectrum is that of independent particles, without local fields or spin–orbit coupling. The free electrons' damping isn't calculated, but taken as 0.1 eV. The transitions between bands are smeared by 0.1 eV, and their lifetimes, which would smooth peaks and dips, are left out.", "A reflectance is a flat surface's at normal incidence, and the colour is that of its mirror reflection in daylight. They and ε are means over polarisations. The film is free-standing and has that mean ε, and the sunlight is AM1.5G. The sphere is far smaller than the wavelength, and a value for a range is a mean over photon energy.", "The lowest plasmon is taken as the first energy at which ε₁ rises through zero with an ε₂ under 2, or under 5 if that zero is sharp. The strongest peak of energy loss can lie far higher. Over 8 eV ε₁ often grazes zero, so the plasmon can be many eV wide, and another zero could have counted. Its energy hasn't been tested against measurement."], "values": {"unscreened_plasma_energy_of_free_electrons_eV": 1.97, "least_unscreened_plasma_energy_over_polarisations_eV": 0.66, "polarisation_of_plasmon_and_onset": "along a", "lowest_plasmon_eV": 10.05, "interband_onset_eV": 0.34, "reflectance_percent": {"450 nm": 45, "550 nm": 45, "633 nm": 42, "650 nm": 42}, "permittivity_at_633_nm": {"ε1": 8.8, "ε2": 15}, "interband_ε2": {"0.5 eV": 4.0, "0.75 eV": 8.7, "1 eV": 10, "1.25 eV": 12, "1.5 eV": 12, "2 eV": 15, "3 eV": 11, "5 eV": 5.1}, "colour_CIELAB": {"L*": 73, "a*": -2, "b*": -1, "C*": 2}, "sunlight_absorbed_by_an_opaque_piece_percent": 58, "daylight_through_a_10_nm_film_percent": 28, "width_of_hyperbolic_range_eV": 0.19, "absorption_of_a_small_sphere_in_water_um2_per_um3": {"400 to 700 nm": 14, "700 to 1350 nm": 4.3}, "mean_interband_ε2_from_800_to_2500_nm": 9.9}, "structure": {"cell": {"a": 4.683, "b": 5.29, "c": 21.038}, "sites": [["Ba", "2a", 0, 0, 0], ["Ba", "2a", 0, 0, 0.3649], ["Ba", "2b", 0, 0.5, 0.6811], ["In", "2b", 0, 0.5, 0.2425], ["Al", "2b", 0, 0.5, 0.1167], ["Sn", "2a", 0, 0, 0.5454], ["Sn", "2a", 0, 0, 0.823]], "relaxed_in": "r²SCAN", "starting_structure": "a calculated one from the Open Quantum Materials Database"}, "ground_state": {"method": "r²SCAN", "program": "dft", "energy_above_hull_meV_per_atom": 9, "magnetic_order": "none"}, "notes_on_the_results": {"notes": ["The free electrons' plasma energy is 1.97 eV (2.6 along a, 2.1 along b and 0.7 along c). The plasmon is given for light polarised along a, where the crystal conducts best. That polarisation's ε₁ first rises through zero at 0.55 eV, but with an ε₂ of 5.9 that is too damped to count as a plasmon. The lowest zero that is sharp, or has little loss, is the plasmon at 10.05 eV.", "Up to 8 eV, the mean ε₂ of the transitions between bands has a local peak of 16 at 2.2 eV. For light polarised along a, the ε₂ of the transitions between bands first reaches 1 at 0.34 eV. A clear window, in which it stays under 1 just above the plasmon, is looked for only where the plasmon lies under 5 eV.", "At 633 nm, by axis, ε is 8.7 + 23i along a, 7.8 + 6.6i along b and 9.9 + 16i along c. Depending on the polarisation, it reflects 52% along a, 30% along b and 45% along c, a contrast of 21 points by the unrounded values.", "The absorption of a small sphere of it in water has no strong, clear peak between 0.5 and 5 eV, but rises to 99 μm² per μm³ by 5 eV. The sphere's plasmon needs ε₁ near −3.5 and a small ε₂.", "From 0.3 eV, the lowest energy that is looked at, to 0.49 eV the crystal is hyperbolic: ε₁ is negative for one polarisation and positive for another, and in both larger in size than ε₂. The loss matters least at 0.31 eV, where ε is −45 + 22i along a, −30 + 23i along b and 23 + 3.4i along c. Its upper end is set by the negative ε₁, and just beyond it ε is −7.2 + 7.2i along b."]}, "run_times": {"this_property": ["r²SCAN single point with independent-particle optics (7 atoms, 243 k-points, 122 bands, k·p interpolation between the k-points): 1.9 min on 4 vCPUs (AMD EPYC)."]}}